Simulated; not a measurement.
{"material": "amorphous SiO₂/largely crystalline HfO₂ with an oxide layer of 50% Tc and 50% Yb", "family": "dipole layers between amorphous silica and largely crystalline hafnia", "design": {"dopant": "Tc", "codopant": "Yb", "share": 50}, "added_cations_1e14_per_cm2": {"Tc": 3.63, "Yb": 3.63}, "method": "Learned potentials made this structure. NEP89 quenched the two films, and PET-MAD relaxed them, and then, with every mass set to 25 u, melted the middle of the stack at 5000 K, held it at 3200 K for 4.5 ps, cooled it to 1400 K in 9 ps and then to 100 K, and relaxed it. r²SCAN in VASP at 420 eV (PAW, Γ point, dipole correction) then relaxed it for up to 12 steps, towards 0.12 eV/Å. Atoms tagged 0 stayed where the potentials put them, and those tagged 2 moved as one body. A threshold shift is the vacuum step of a blank, which is the same stack with a layer of HfO₂, less this stack's. The learned potential is poor for open 4f shells, so it melted Lu in place of Yb, and only the DFT relaxation tells the two apart. There Yb is trivalent, with its 4f electrons held in the core, so their levels are left out of the gap. In trials with Tc alone, no chain of bonds joined the silica to the hafnia in 8 of 11 cells. The shift of such a cell is that of two separate faces with the oxide between them, and not of a bonded gate stack. Our DFT code has no PAW file of Eu, Gd or Yb with 4f in the core, so VASP calculated these cells. The undoped ones are our DFT code's.", "check_against_measurements": "This method missed its check: for six elements, differences between mean shifts were 0.32 V off, where 0.25 was allowed and predicting no change gives 0.44. That supports a large change's direction, and not its size. The other quantities are unchecked. No measured shift was compared for Tc. No measured shift was compared for Yb.", "limits": "There is no silicon channel, gate metal or fixed charge, and the layer was put at the interface by hand. The potentials have no explicit long-range electrostatics. PET-MAD's energies favour large dipoles more than r²SCAN's do, so it probably exaggerates differences between layers. The slab's free faces can set its gap. The melt's height is fixed by an assumed volume for each oxide, which the added thickness mostly repeats.", "note": "This is one small glass. Its step scatters from glass to glass by 0.6 to 1.2 V, depending on the layer, so only the mean of many is a prediction. A state's shares are of its weight inside VASP's PAW spheres, and another division would give other shares.", "zero_of_the_shifts": "The blank only adds HfO₂ to HfO₂, which should shift nothing, yet its vacuum step lies 0.26 ± 0.05 V from that of the stack with no layer, for an unknown cause. So the zero of these shifts is unsure by about that much, and those from the blank were mostly more negative than the measured ones.", "r2SCAN": {"vacuum_step_hafnia_less_silica_eV": -1.821, "slab_gap_eV": 1.825, "highest_filled_state_shares": {"O": 0.87, "Si": 0.0, "Hf": 0.03, "Yb": 0.09, "Tc": 0.02}, "lowest_empty_state_shares": {"O": 0.33, "Si": 0.0, "Hf": 0.07, "Yb": 0.0, "Tc": 0.6}, "threshold_shift_V": 0.236, "largest_force_left_eV_per_angstrom": 0.352, "dopants": {"Tc": {"effective_coordination_number": 4.1, "oxygen_bond_angstrom": 1.743, "share_of_its_oxygens_on_Si": 0.0, "share_of_its_oxygens_on_Hf": 0.47}, "Yb": {"effective_coordination_number": 5.55, "oxygen_bond_angstrom": 2.237, "share_of_its_oxygens_on_Si": 0.0, "share_of_its_oxygens_on_Hf": 0.76}}, "Si_O_Si_bridges": 48, "oxygens_on_one_Si": 0, "O_O_bonds": 0}, "structure_from_the_learned_potentials": {"cell_angstrom": [10.5, 10.5, 31.0], "elements": "O O Si O O O O Si O O O Si O O O Si O Si Si O O O O O O O Si O Si Si O O O Si O O Si O Si O Si O O O O Si O O Si O Si O O O O Si O O Si O O Si Si O O Si Si O Si Si O O O Hf O Hf O Hf Hf Hf Hf Hf O O O O O Hf O O O O O O O Hf O Hf O Hf O Hf O O Hf O Hf O Hf O O O Hf O O O O Hf O O O O O Hf O Hf Hf O O O Hf O Hf O O O O Hf O Hf O O O O O O Yb O Tc O Tc O O O O O O Tc O O O O O O O Yb O O Yb O Yb Tc", "tags": "0111011001111001111101001101100101010000011001100000110001111011000011011112221212222212111212112221222111221211112221221212112112111111222221211111111111111111111111111111", "positions_angstrom": [[8.967, 6.445, 8.365], [9.974, 10.366, 12.84], [1.355, 3.34, 12.111], [5.055, 6.759, 9.926], [9.405, 0.626, 8.252], [8.651, 6.142, 12.63], [9.18, 4.838, 10.442], [9.169, 3.607, 6.496], [5.308, 5.463, 5.538], [6.195, 1.909, 17.171], [7.947, 8.808, 12.767], [7.69, 7.358, 12.092], [3.758, 7.873, 11.888], [7.286, 8.563, 8.129], [1.901, 3.538, 7.778], [0.789, 0.302, 12.008], [8.42, 10.478, 10.724], [2.022, 4.34, 9.174], [9.628, 10.327, 9.632], [2.899, 9.452, 9.892], [4.008, 9.13, 7.618], [3.602, 4.724, 9.31], [6.119, 5.39, 7.97], [0.86, 5.498, 9.039], [4.539, 10.481, 11.617], [7.535, 1.009, 13.018], [3.455, 10.267, 8.614], [7.969, 3.546, 12.356], [3.331, 9.376, 11.456], [6.698, 5.622, 6.418], [3.082, 10.198, 5.456], [0.463, 0.302, 10.408], [2.336, 0.606, 7.79], [8.425, 10.302, 12.356], [7.866, 4.524, 6.071], [1.13, 1.795, 12.45], [9.377, 0.523, 6.625], [7.292, 7.122, 6.063], [1.704, 3.716, 6.176], [3.676, 7.601, 5.323], [1.979, 0.696, 6.195], [2.033, 9.815, 12.322], [6.162, 6.973, 12.371], [3.804, 6.419, 7.502], [4.608, 0.813, 9.136], [4.182, 3.625, 12.292], [6.39, 1.844, 10.886], [8.884, 2.026, 6.172], [8.414, 7.812, 9.04], [9.402, 3.874, 8.082], [4.685, 5.792, 8.694], [0.396, 0.261, 6.047], [1.56, 3.549, 10.51], [2.696, 3.722, 12.968], [2.661, 4.949, 5.613], [9.754, 5.168, 8.986], [0.123, 4.007, 5.814], [0.032, 4.173, 12.577], [6.871, 2.362, 12.365], [4.442, 5.172, 11.912], [7.836, 7.483, 10.493], [7.172, 8.71, 6.495], [9.084, 4.679, 12.034], [3.961, 2.551, 11.073], [8.358, 9.813, 6.126], [4.127, 9.036, 6.002], [3.829, 6.07, 5.92], [2.122, 2.226, 5.619], [4.824, 6.691, 11.537], [4.885, 1.28, 10.663], [5.762, 9.239, 5.829], [9.716, 8.764, 9.214], [4.576, 9.847, 16.652], [9.009, 3.247, 21.118], [0.986, 5.948, 14.201], [3.878, 9.454, 24.143], [0.377, 5.572, 25.623], [2.126, 1.617, 25.246], [7.145, 1.494, 18.984], [7.374, 4.21, 24.153], [5.548, 0.155, 21.446], [2.127, 6.869, 25.251], [9.117, 5.62, 23.671], [7.379, 8.017, 25.677], [9.114, 0.369, 23.66], [0.376, 8.015, 25.673], [4.387, 1.79, 21.565], [0.376, 4.206, 24.148], [4.852, 3.693, 15.703], [0.213, 4.423, 22.024], [0.536, 9.57, 22.013], [5.629, 8.339, 23.862], [3.986, 7.395, 17.11], [2.125, 5.619, 23.667], [8.96, 5.211, 20.255], [2.255, 3.815, 18.42], [7.374, 2.764, 25.675], [7.376, 9.456, 24.143], [9.123, 3.093, 23.859], [9.318, 6.528, 21.701], [9.126, 8.339, 23.859], [0.375, 9.454, 24.144], [7.371, 0.322, 25.617], [9.579, 5.027, 15.999], [4.32, 6.754, 19.081], [0.869, 6.952, 21.101], [9.122, 1.619, 25.245], [5.625, 3.093, 23.861], [2.296, 8.714, 21.154], [5.628, 5.621, 23.669], [5.791, 7.84, 15.052], [3.837, 4.297, 22.111], [8.884, 4.932, 18.176], [3.569, 2.366, 17.817], [3.878, 0.32, 25.616], [2.128, 3.09, 23.856], [0.377, 2.763, 25.668], [9.174, 10.247, 21.331], [5.624, 0.37, 23.657], [3.877, 8.014, 25.673], [7.161, 1.759, 21.069], [2.127, 8.34, 23.859], [7.318, 9.751, 22.057], [5.628, 6.868, 25.256], [7.371, 4.053, 22.07], [5.557, 6.937, 21.85], [5.624, 1.615, 25.246], [0.268, 9.434, 18.729], [3.985, 9.474, 22.076], [0.368, 0.322, 25.616], [5.554, 3.487, 21.22], [5.54, 0.239, 19.424], [2.143, 5.242, 21.413], [9.157, 8.264, 20.666], [2.081, 3.36, 20.359], [6.996, 9.155, 17.162], [7.373, 5.573, 25.633], [9.125, 6.87, 25.255], [3.873, 2.762, 25.675], [3.876, 4.206, 24.15], [2.123, 0.367, 23.663], [9.664, 0.409, 16.604], [3.876, 5.572, 25.625], [10.19, 1.608, 21.297], [5.617, 8.137, 20.246], [2.474, 5.672, 19.388], [7.604, 8.313, 19.072], [6.904, 4.503, 17.3], [5.484, 8.339, 16.62], [2.47, 0.118, 20.208], [5.413, 3.55, 17.264], [0.83, 1.856, 18.338], [3.436, 6.953, 21.54], [7.46, 6.936, 22.118], [1.907, 10.407, 16.807], [9.059, 6.89, 18.245], [8.375, 10.452, 19.447], [0.471, 0.294, 17.655], [6.118, 7.058, 17.998], [2.733, 8.208, 19.263], [5.507, 2.994, 13.055], [5.768, 3.075, 19.311], [4.23, 4.752, 18.05], [8.619, 2.986, 19.111], [1.924, 4.324, 16.205], [2.03, 1.589, 21.595], [5.442, 5.494, 20.47], [0.37, 4.813, 18.26], [3.655, 0.344, 18.383], [1.05, 7.023, 16.638], [0.732, 7.101, 18.835], [0.745, 5.54, 15.794]]}, "structure_after_r2SCAN": {"cell_angstrom": [10.5, 10.5, 31.0], "elements": "O O Si O O O O Si O O O Si O O O Si O Si Si O O O O O O O Si O Si Si O O O Si O O Si O Si O Si O O O O Si O O Si O Si O O O O Si O O Si O O Si Si O O Si Si O Si Si O O O Hf O Hf O Hf Hf Hf Hf Hf O O O O O Hf O O O O O O O Hf O Hf O Hf O Hf O O Hf O Hf O Hf O O O Hf O O O O Hf O O O O O Hf O Hf Hf O O O Hf O Hf O O O O Hf O Hf O O O O O O Yb O Tc O Tc O O O O O O Tc O O O O O O O Yb O O Yb O Yb Tc", "tags": "0111011001111001111101001101100101010000011001100000110001111011000011011112221212222212111212112221222111221211112221221212112112111111222221211111111111111111111111111111", "positions_angstrom": [[8.967, 6.445, 8.365], [9.981, 10.359, 12.834], [1.357, 3.378, 12.132], [5.045, 6.76, 9.932], [9.405, 0.626, 8.252], [8.629, 6.154, 12.624], [9.196, 4.846, 10.45], [9.169, 3.607, 6.496], [5.308, 5.463, 5.538], [6.067, 2.904, 17.437], [7.944, 8.816, 12.763], [7.673, 7.37, 12.088], [3.74, 7.886, 11.894], [7.286, 8.563, 8.129], [1.901, 3.538, 7.778], [0.787, 0.333, 12.007], [8.424, 10.491, 10.728], [2.023, 4.342, 9.176], [9.631, 10.334, 9.635], [2.904, 9.459, 9.898], [4.008, 9.13, 7.618], [3.604, 4.724, 9.304], [6.119, 5.39, 7.97], [0.86, 5.498, 9.039], [4.563, 10.487, 11.611], [7.549, 1.02, 13.024], [3.455, 10.267, 8.614], [8.012, 3.542, 12.361], [3.34, 9.399, 11.463], [6.698, 5.622, 6.418], [3.082, 10.198, 5.456], [0.467, 0.316, 10.406], [2.336, 0.606, 7.79], [8.428, 10.308, 12.36], [7.866, 4.524, 6.071], [1.069, 1.839, 12.447], [9.377, 0.523, 6.625], [7.292, 7.122, 6.063], [1.704, 3.716, 6.176], [3.676, 7.601, 5.323], [1.979, 0.696, 6.195], [2.055, 9.879, 12.326], [6.141, 7.003, 12.39], [3.804, 6.419, 7.502], [4.608, 0.813, 9.136], [4.196, 3.631, 12.298], [6.406, 1.864, 10.893], [8.884, 2.026, 6.172], [8.414, 7.812, 9.04], [9.402, 3.874, 8.082], [4.685, 5.792, 8.694], [0.396, 0.261, 6.047], [1.577, 3.574, 10.53], [2.715, 3.711, 12.982], [2.661, 4.949, 5.613], [9.754, 5.168, 8.986], [0.123, 4.007, 5.814], [0.069, 4.262, 12.603], [6.893, 2.377, 12.375], [4.436, 5.184, 11.921], [7.815, 7.486, 10.488], [7.172, 8.71, 6.495], [9.104, 4.701, 12.044], [3.982, 2.559, 11.074], [8.358, 9.813, 6.126], [4.127, 9.036, 6.002], [3.829, 6.07, 5.92], [2.122, 2.226, 5.619], [4.811, 6.706, 11.544], [4.906, 1.287, 10.659], [5.762, 9.239, 5.829], [9.713, 8.766, 9.228], [4.502, 10.812, 16.919], [8.902, 4.342, 21.382], [0.652, 6.464, 14.381], [3.747, 10.534, 24.328], [0.245, 6.652, 25.808], [1.994, 2.697, 25.431], [7.003, 2.572, 19.259], [7.242, 5.29, 24.338], [5.41, 1.252, 21.669], [1.995, 7.949, 25.436], [8.985, 6.7, 23.856], [7.247, 9.098, 25.862], [8.983, 1.449, 23.844], [0.245, 9.095, 25.858], [4.22, 2.86, 21.772], [0.244, 5.286, 24.333], [4.774, 4.667, 15.916], [0.096, 5.497, 22.231], [0.414, 10.638, 22.21], [5.498, 9.419, 24.047], [3.916, 8.334, 17.292], [1.994, 6.699, 23.852], [8.831, 6.284, 20.51], [2.159, 4.838, 18.654], [7.242, 3.845, 25.86], [7.244, 10.536, 24.328], [8.991, 4.173, 24.044], [9.195, 7.64, 21.894], [8.994, 9.419, 24.044], [0.244, 10.535, 24.329], [7.239, 1.403, 25.802], [9.355, 5.796, 16.328], [4.223, 7.78, 19.274], [0.746, 8.024, 21.23], [8.99, 2.699, 25.43], [5.493, 4.173, 24.046], [2.166, 9.76, 21.331], [5.496, 6.702, 23.854], [5.645, 8.83, 15.216], [3.695, 5.377, 22.314], [8.759, 5.959, 18.453], [3.456, 3.361, 18.1], [3.746, 1.4, 25.801], [1.996, 4.17, 24.041], [0.245, 3.843, 25.853], [9.04, 11.311, 21.539], [5.492, 1.45, 23.842], [3.745, 9.094, 25.858], [6.951, 2.809, 21.327], [1.995, 9.42, 24.044], [7.181, 10.816, 22.259], [5.496, 7.949, 25.44], [7.235, 5.109, 22.279], [5.427, 8.022, 22.048], [5.492, 2.696, 25.431], [0.11, 10.404, 18.694], [3.849, 10.539, 22.269], [0.236, 1.402, 25.8], [5.408, 4.548, 21.45], [5.415, 1.293, 19.657], [2.017, 6.316, 21.597], [9.032, 9.358, 20.864], [1.942, 4.416, 20.584], [6.948, 10.06, 17.297], [7.241, 6.653, 25.818], [8.993, 7.95, 25.44], [3.741, 3.842, 25.86], [3.745, 5.286, 24.335], [1.992, 1.447, 23.848], [9.596, 1.555, 16.646], [3.744, 6.652, 25.81], [10.032, 2.676, 21.518], [5.478, 9.168, 20.423], [2.37, 6.713, 19.583], [7.509, 9.344, 19.259], [6.764, 5.497, 17.55], [5.395, 9.304, 16.791], [2.314, 1.145, 20.404], [5.291, 4.545, 17.488], [0.628, 2.844, 18.591], [3.304, 8.021, 21.738], [7.333, 8.02, 22.29], [1.834, 11.583, 16.948], [8.966, 7.91, 18.463], [8.247, 11.536, 19.666], [0.345, 1.358, 17.743], [6.029, 8.049, 18.231], [2.641, 9.26, 19.433], [5.528, 3.016, 13.067], [5.641, 4.141, 19.556], [4.085, 5.75, 18.237], [8.471, 4.054, 19.402], [1.703, 5.088, 16.493], [1.877, 2.623, 21.777], [5.306, 6.546, 20.706], [0.25, 5.847, 18.51], [3.54, 1.315, 18.6], [0.88, 7.83, 16.7], [0.649, 8.129, 18.927], [0.516, 6.275, 16.023]]}, "run_times": ["melt and quench of 2 cells with the learned potential PET-MAD, 64 runs (172 atoms): 3,918 to 6,129 s each on 4 vCPUs (AMD EPYC).", "r²SCAN relaxation in VASP, 125 runs (172 atoms): 1,512 to 23,569 s each on 16 vCPUs (AMD EPYC, Intel Xeon).", "HSE06 single point in VASP, 4 runs (172 atoms): 1,584 to 2,868 s each on 16 vCPUs (AMD EPYC).", "r²SCAN relaxation in VASP, with no result as it passed its time limit, 2 runs: 24,004 s each on 16 vCPUs (AMD EPYC)."]}